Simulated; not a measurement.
{"formula": "YF3", "space_group": "P6_3/mmc", "property": "phonon spectrum", "method": {"name": "harmonic phonons by finite displacements in r²SCAN", "program": "Our DFT code for the forces and phonopy 4.13 for the interpolation, with our own scripts for the force constants and sums", "known_error": "In our tests of r²SCAN, 11 of 136 crystals with a measured structure had an imaginary mode, and in 7 crystals whose lowest mode was at 20i to 73i cm⁻¹, VASP's lay within 9 cm⁻¹ of it."}, "notes": ["The force constants are from frozen waves at 8 distinct wavevectors, on a superlattice that is at least 13 Å across.", "The LO–TO splitting is from Born charges and ε∞ found by perturbation theory in our DFT code with r²SCAN.", "The optical frequencies at Γ are without the shift of the longitudinal modes.", "The zone's boundary is listed only where a wave doubles the cell.", "The dispersion's lines are in the reciprocal axes of the conventional cell, and run from Γ up to the wave that doubles the primitive cell. A point with * is interpolated, which is least sure for the lowest branches, and can make a real mode imaginary. At ζ = 0 the longitudinal modes have their shift for that direction.", "A negative frequency is an imaginary one.", "The remaining notes are on the crystal's structure and ground state.", "The gap of a halide in r²SCAN is typically 25 to 35% too narrow, by our tests."], "caution": "Some of these results are doubtful; see the notes after them.", "values": {"has_imaginary_modes": true, "most_imaginary_frequency_cm-1": -142, "most_imaginary_at": "K", "highest_frequency_cm-1": 511, "optical_frequencies_at_gamma_cm-1": [79, 79, 144, 144, 156, 156, 181, 184, 277, 287, 287, 294, 319, 321, 321, 418, 418, 428, 428, 456, 492], "highest_longitudinal_frequency_at_gamma_cm-1": 509, "frequencies_at_zone_boundary_cm-1": {"M": [-91, -84, -52, 79, 119, 146, 162, 184, 188, 200, 243, 251, 274, 304, 329, 340, 347, 362, 370, 405, 428, 447, 471, 510], "L": [-55, -55, 40, 40, 150, 150, 154, 154, 195, 195, 235, 235, 317, 317, 320, 320, 358, 358, 413, 413, 419, 419, 490, 490], "A": [56, 56, 56, 56, 149, 149, 149, 149, 150, 150, 264, 264, 304, 304, 304, 304, 376, 376, 424, 424, 424, 424, 506, 506]}, "dispersion_cm-1": {"(ζ, 0, 0)": {"ζ = 0": [0, 0, 0, 79, 79, 144, 156, 156, 181, 184, 277, 287, 287, 294, 319, 321, 321, 336, 418, 428, 428, 456, 492, 509], "ζ = 1/8*": [-33, 30, 67, 76, 115, 121, 148, 150, 182, 196, 265, 266, 289, 299, 313, 324, 331, 346, 415, 415, 430, 457, 499, 505], "ζ = 1/4*": [-64, -42, 66, 76, 134, 137, 155, 169, 183, 199, 229, 249, 295, 299, 312, 331, 347, 354, 386, 411, 430, 457, 490, 509], "ζ = 3/8*": [-88, -84, 46, 78, 124, 150, 161, 182, 191, 201, 227, 246, 284, 301, 324, 338, 358, 359, 363, 407, 429, 452, 476, 511], "ζ = 1/2": [-91, -84, -52, 79, 119, 146, 162, 184, 188, 200, 243, 251, 274, 304, 329, 340, 347, 362, 370, 405, 428, 447, 471, 510]}, "(ζ, ζ, 0)": {"ζ = 0": [0, 0, 0, 79, 79, 144, 156, 156, 181, 184, 277, 287, 287, 294, 319, 321, 321, 336, 418, 428, 428, 456, 492, 509], "ζ = 1/6": [33, 47, 67, 72, 82, 98, 170, 184, 202, 210, 221, 248, 284, 285, 309, 340, 352, 366, 380, 400, 422, 465, 487, 509], "ζ = 1/4*": [-114, 43, 65, 70, 118, 146, 158, 169, 216, 225, 239, 244, 255, 269, 317, 336, 364, 372, 376, 378, 425, 464, 478, 505], "ζ = 1/3": [-142, 74, 74, 88, 141, 141, 143, 197, 224, 224, 229, 240, 240, 258, 324, 324, 367, 367, 380, 381, 441, 441, 494, 494], "ζ = 1/2": [-91, -84, -52, 79, 119, 146, 162, 184, 188, 200, 243, 251, 274, 304, 329, 340, 347, 362, 370, 405, 428, 447, 471, 510]}, "(0, 0, ζ)": {"ζ = 0": [0, 0, 0, 79, 79, 144, 144, 156, 156, 181, 230, 287, 287, 294, 319, 321, 321, 418, 418, 428, 428, 456, 492, 496], "ζ = 1/8*": [15, 15, 46, 77, 77, 144, 144, 155, 155, 180, 231, 289, 289, 300, 315, 320, 320, 418, 418, 428, 428, 448, 494, 499], "ζ = 1/4*": [30, 30, 73, 73, 89, 145, 145, 154, 154, 175, 237, 292, 292, 301, 316, 316, 320, 420, 420, 427, 427, 429, 498, 504], "ζ = 3/8*": [43, 43, 65, 65, 124, 147, 147, 151, 151, 166, 248, 283, 298, 298, 311, 311, 346, 404, 422, 422, 426, 426, 502, 506], "ζ = 1/2": [56, 56, 56, 56, 149, 149, 149, 149, 150, 150, 264, 264, 304, 304, 304, 304, 376, 376, 424, 424, 424, 424, 506, 506]}}, "density_of_states": {"bin_width_cm-1": 40, "percent_of_modes": [1, 5, 6, 10, 9, 9, 5, 9, 9, 11, 8, 5, 7], "percent_imaginary": 6.2}, "mean_frequency_cm-1": null, "zero_point_energy_meV_per_atom": null, "vibrational_entropy_J_per_K_mol_atoms": null, "isochoric_heat_capacity_J_per_K_mol_atoms": null}, "measured": ["Measured on YF3 (Pnma): highest zone-centre phonon 514 cm⁻¹ (295 K, polarized Raman)."], "structure": {"cell": {"a": 3.921, "c": 6.934}, "sites": [["Y", "2c", "1/3", "2/3", 0.25], ["F", "2b", 0, 0, 0.25], ["F", "4f", "1/3", "2/3", 0.5772]], "relaxed_in": "r²SCAN", "starting_structure": "a calculated one from the Open Quantum Materials Database"}, "ground_state": {"method": "r²SCAN", "program": "our DFT code", "energy_above_hull_meV_per_atom": 67, "magnetic_order": "none"}, "notes_on_the_results": {"notes": ["There are imaginary modes at 5 of the 8 wavevectors that were calculated. The lowest calculated mode is 142i cm⁻¹ at K. It has 100% of its kinetic energy on F. F moves furthest. So the crystal would distort at 0 K, unless zero-point motion prevents it. Heat can make such a structure stable, which harmonic phonons can't show.", "The sums over the modes don't count as values, since they need every mode to be real. With every imaginary mode, which is 6.2% of all, taken as a real one of the same size, the sums over the zone give a mean frequency of 264 cm⁻¹, a zero-point energy of 49.1 meV per atom, and at 298 K an entropy of 25.8 and a heat capacity of 21.3 J/(K·mol of atoms).", "The remaining notes are on the crystal's structure and ground state.", "The crystal lies 67 meV per atom above another structure of this formula, a measured one (COD 4124705) in space group Pnma."]}, "run_times": {"this_property": ["Our DFT code, r²SCAN single point, 17 runs: from 6 s (8 atoms, 144 k-points) to 28 s (16 atoms, 72 k-points) on 4 vCPUs (Intel Xeon), summing to 5.8 min.", "Our DFT code, r²SCAN single point, 13 runs: from 7 s (24 atoms, 48 k-points) to 50 s (48 atoms, 24 k-points) on 16 vCPUs, summing to 4.2 min.", "Our DFT code, r²SCAN DFPT permittivity and Born charges with their ground state (8 atoms, 144 k-points, further k-points of its own for the field's response): 14 s on 4 vCPUs (Intel Xeon).", "phonopy, phonon spectrum and thermal properties from given force constants (8 atoms): 4 s on 4 vCPUs (AMD EPYC).", "phonopy, phonon density of states from given force constants (8 atoms): 3 s on 4 vCPUs (AMD EPYC).", "phonopy, phonon dispersion from given force constants (8 atoms): 3 s on 4 vCPUs (AMD EPYC).", "Together these used 92 vCPU-minutes."]}}